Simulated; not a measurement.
{"formula": "K4IrO6", "space_group": "R-3c", "property": "band gap", "method": {"name": "HSE06, without phonons or spin–orbit coupling", "program": "dft", "known_error": "In our one test on a magnet of a 4d or 5d metal HSE06's gap was about 2 eV wider than the measured one, and in 44 magnetic insulators of 3d metals it missed by 0.7 eV on average."}, "notes": ["The least direct gap is taken within one spin.", "HSE06 with spin–orbit coupling isn't set up here for magnets.", "Spin–orbit coupling, which is left out, may change this gap.", "An atomic sphere holds only a third to three quarters of a 4d or 5d ion's spin.", "Coordinates of k are in the reciprocal axes of the conventional cell.", "The remaining notes are on the crystal's structure and ground state.", "The magnetic orders were compared without spin–orbit coupling, which is strong on Ir, and can change which is lowest.", "r²SCAN can choose the wrong magnetic order, or give one to a crystal that really has none."], "caution": "Some of these results are doubtful; see the notes after them.", "values": {"band_gap_eV": 1.37, "gap_type": "indirect", "valence_top_at": "Γ", "conduction_bottom_at": "zone-boundary point k = (0, 0.5, 1)", "least_direct_gap_eV": 1.41, "least_direct_gap_at": "Γ", "band_gap_with_spin_orbit_eV": null, "sizes_of_the_largest_moments_within_atomic_spheres_μB": {"O": 0.38, "Ir": 0.29}}, "structure": {"cell": {"a": 10.045, "c": 12.792}, "sites": [["K", "6a", 0, 0, 0.25], ["K", "18e", 0.3564, 0, 0.25], ["Ir", "6b", 0, 0, 0], ["O", "36f", 0.0175, 0.1607, 0.4147]], "relaxed_in": "r²SCAN", "starting_structure": "a calculated one from the Alexandria database"}, "ground_state": {"method": "r²SCAN", "program": "dft", "energy_above_hull_meV_per_atom": 20, "band_gap_eV": 0.09, "band_gap_with_spin_orbit_eV": 0.0, "magnetic_order": "ferromagnetic", "kind_of_order_is_decided_in_this_method": false}, "notes_on_the_results": {"notes": ["Both edges belong to the majority spin.", "HSE06 can hold up moments and open a false gap in a compound of a 4d or 5d metal that is really a metal, as many ruthenates and molybdates are.", "The remaining notes are on the crystal's structure and ground state.", "The magnetic order is undecided, since the lowest states are too close to rank with confidence.", "A distortion to a lower symmetry strains the crystal by up to 0.4% and shifts atoms by up to 0.07 Å, which is averaged out in the structure that is given."]}, "run_times": {"this_property": ["HSE06 single point with band energies, 2 runs (22 atoms, 16 k-points, spin-polarised): 39 s (bands at 5 k-points) and 75 s (bands at 2 k-points) on 16 vCPUs."]}}